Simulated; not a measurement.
{"formula": "CsCaSb", "space_group": "P4/nmm", "property": "refractive index and optical absorption", "method": {"name": "r²SCAN+rVV10 by independent particles, moved to HSE06's gap, without excitons, local fields, phonons or spin–orbit coupling", "program": "dft", "known_error": "In our tests on 54 crystals with direct gaps over 1.2 eV, it missed the refractive index measured below the gap by 3% on average, while Abbe numbers were about a quarter too high, and absorption near the edge was often only half the measured."}, "notes": ["If p, d or f levels of Sb form a band edge, spin–orbit coupling mixes them, which can brighten a weak or forbidden transition, though not one that parity forbids.", "The onsets share the error of HSE06's gap. In our tests on 150 semiconductors to which it gave 1 to 4 eV, HSE06 missed the measured gap by 0.3 eV on average, and was up to about 1 eV too narrow in ionic ones.", "The remaining notes are on the crystal's structure and ground state.", "The gap in r²SCAN+rVV10 is typically 20 to 30% too narrow, by our tests."], "caution": "Some of these results are doubtful; see the notes after them.", "values": {"refractive_index_at_long_wavelengths": 2.44, "electronic_permittivity": 5.94, "refractive_index_at_589_nm": 2.82, "refractive_index_at_589_nm_by_polarisation": {"across c": 2.81, "along c": 2.85}, "birefringence_at_long_wavelengths": 0.008, "birefringence_at_589_nm": 0.037, "abbe_number": null, "onset_of_direct_absorption_at_1_per_μm_eV": 2.55, "onset_above_band_gap_eV": 0.2, "onset_of_direct_absorption_at_10_per_μm_eV": 2.7, "direct_absorption_at_589_nm_per_μm": 0, "efficiency_of_an_ideal_solar_cell_0.5_μm_thick_by_direct_absorption_percent": 10.6}, "structure": {"origin_choice": 2, "cell": {"a": 5.408, "c": 8.736}, "sites": [["Cs", "2c", 0.25, 0.25, 0.3666], ["Ca", "2a", 0.75, 0.25, 0], ["Sb", "2c", 0.25, 0.25, 0.8128]], "relaxed_in": "r²SCAN+rVV10", "starting_structure": "a calculated one, made by putting other elements into a structure from the Materials Project or the Crystallography Open Database and relaxing it with the learned potential PET-OMat"}, "ground_state": {"method": "r²SCAN+rVV10", "program": "dft", "energy_above_hull_meV_per_atom": 0, "magnetic_order": "none"}, "notes_on_the_results": {"notes": ["Every transition is moved up by 0.33 eV, which makes the least direct gap 2.52 eV, as in HSE06. The band gap in HSE06 is 2.35 eV, and without phonons nothing is absorbed between the two.", "The transition across r²SCAN+rVV10's least direct gap, at Γ, is forbidden or nearly so: its Kane energy 2|p|²/m is under 0.01 eV. The first transition at that point whose mean Kane energy is 1 eV or more lies 0.03 eV higher.", "The polarisations' onsets lie close together: their spread, from where one reaches 1 per μm to where all do, is 0.01 eV.", "Up to 10 eV, the mean ε₂, smoothed by 0.1 eV, has peaks of 11 at 3.6 eV, 11 at 4.2 eV and 2.5 at 7.4 eV.", "The mean index rises by 0.6361 from 656 to 486 nm, for an Abbe number of 2.9, which doesn't count, since the crystal absorbs at or near those wavelengths.", "Sunlight (AM1.5G) offers 8.2 mA/cm² above the band gap of 2.35 eV, of which a film 500 nm thick on a mirror, with no reflection at its front, absorbs 5.7 by direct transitions. With only the radiative loss of a perfect absorber with that gap, a film's efficiency would be 10.6%.", "Spin–orbit coupling, which is left out, narrows the least direct gap by 0.16 eV, and may move the onsets by as much."]}, "run_times": {"this_property": ["HSE06 single point with band energies (6 atoms, 75 k-points, bands at 8 k-points): 9 s on 16 vCPUs (AMD EPYC).", "r²SCAN+rVV10 single point with independent-particle optics (6 atoms, 64 k-points, 87 bands, k·p interpolation between the k-points): 34 s on 4 vCPUs (Intel Xeon).", "r²SCAN+rVV10 single point with independent-particle optics (6 atoms, 64 k-points, 1 k-point for the optics, 25 empty bands): 17 s on 4 vCPUs (Intel Xeon).", "Together these used 5.8 vCPU-minutes."]}}